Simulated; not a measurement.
{"title": "First ligand exchange, on β-Si₃N₄(0001) with 6.0 NH₂ and 6.0 NH per nm²: Al(OMe)₃ monomer binds at N–H and loses OMe as MeOH", "sort": "first ligand exchange", "process": "Steps of this sort occur in a precursor's half-cycle of atomic layer deposition. These molecules and this surface are one of many combinations that were calculated for comparison, and need not be a working process.", "equation": "N–H* + Al(OMe)₃ → N–Al(OMe)₂* + MeOH", "notation": "A star marks what is bound to the surface. OMe is methoxo. Al(OMe)₃ arrives as a monomer. Such compounds can form dimers or chains, and the energies leave out what it takes to part those.", "surface": "β-Si₃N₄(0001) with 6.0 NH₂ and 6.0 NH per nm²", "molecules": ["Al(OMe)₃, trimethoxoaluminium", "MeOH, methanol"], "series": [{"series": "on several surfaces: Al(OMe)₃ monomer binds at X–H and loses OMe as MeOH", "what_changes": "the surface", "here": "β-Si₃N₄(0001) with 6.0 NH₂ and 6.0 NH per nm²"}, {"series": "on β-Si₃N₄(0001) with 6.0 NH₂ and 6.0 NH per nm²: M(OMe)₃ binds at N–H and loses OMe as MeOH", "what_changes": "the central atom M", "here": "Al (monomer)"}, {"series": "on β-Si₃N₄(0001) with 6.0 NH₂ and 6.0 NH per nm²: AlL₃ binds at N–H and loses L as HL", "what_changes": "the ligand L", "here": "OMe (monomer)"}], "method": {"slab": "The slab was cut from the bulk crystal, with five atomic planes. Its lowest layers are held at the bulk's places, and their cut bonds are capped with H. Its top was annealed with the learned potential PET-MAD-S 1.6, and r²SCAN+rVV10 then chose among several forms. The cell has r²SCAN+rVV10's own lattice constants. The crystal's own narrow channels run straight through the slab, to its held back. For this record DFT relaxed all but the 60 held atoms of the slab's 159 (Si₄₅N₆₉H₄₅), in a periodic cell of 13.16 by 13.16 Å at 120° (1.50 nm²) that is 25 Å high. Any DFT that went into making the slab beforehand, as for its lattice constants, was done in our DFT code, another plane-wave PAW code.", "dft": "Plane-wave PAW DFT in VASP 6.6.1, with a cutoff of 500 eV, the Γ point alone, Gaussian smearing of 0.01 eV and a dipole correction. Each gas is one molecule in a box, at the same cutoff. The PAW datasets are VASP's Al, C_GW_new, H_GW, N_GW_new, O_GW_new and Si, whose projectors are applied in real space on slabs. Structures were converged on r²SCAN+rVV10's own forces, to 0.03 eV/Å unless a doubt says otherwise, by our optimiser, in which a learned potential only chooses the next point. Each energy is then a single point from a fresh start, with its total moment held at a whole number. Where a closed shell on a slab had orbitals that polarise easily, or a narrow gap, a start with opposed moments was tried too, and a triplet if that won, if the gap was narrow or, in r²SCAN+rVV10, if one atom had filled and empty levels close together. A molecule with a small gap was tried at other total moments. Other methods began from r²SCAN+rVV10's moments, and on a slab kept an open shell's total. The lowest state is given, and that search can miss a lower one. The values in HSE06-D3(BJ), rev-vdW-DF2 and RPBE are such single points on r²SCAN+rVV10's structures, and not those methods' own minima or saddles. RPBE has no dispersion term, so can put a state that dispersion binds, as it does a large adsorbed molecule, far too high. Short launches in RPBE start each run, seed its spins, and print the charges of r²SCAN+rVV10's orbitals, which they then hold still. Their energies and forces, of which VASP can warn, aren't used.", "search": "Paths were searched with the potential PET-MAD (PET-MAD-S 1.6, learned from r²SCAN without spin), with D3(BJ) added. From 18 choices of reacting atoms it relaxed 207 poses with the bonds half made, tried to climb from 32 of them to saddles, and drove the bonds from 20 other starts, and found 24 paths, repeats included. The choices were of these sorts: at an NH₂ bonded to one Si, with that group's own hydrogen; at an NH bonded to two Si, with that group's own hydrogen; at an NH₂ bonded to one Si, with the proton of a neighbour, an NH bonded to two Si; at an NH bonded to two Si, with the proton of a neighbour, an NH₂ bonded to one Si; at an NH bonded to two Si, with that group's own hydrogen, from a start that also touches an NH₂ bonded to one Si; at an NH₂ bonded to one Si, with that group's own hydrogen, from a start that also touches an NH bonded to two Si; at an NH₂ bonded to one Si, with that group's own hydrogen, from a start that also touches an NH₂ bonded to one Si. A second learned potential made 192 further searches for saddles and relaxed 200 poses of the adsorbed gas. 2 of the lowest paths were then tried in DFT. The record gives one that runs downhill from the gas if there is one, and otherwise the lowest, preferring those without side reactions. Each saddle has a negative curvature in DFT, and was followed down on both sides. A lower path, or another reaction altogether, may exist. Any barrier between the gas and the path's start wasn't searched for in DFT.", "clusters": "A value “on a cluster” is the slab's in HSE06-D3(BJ), plus the named method's less HSE06-D3(BJ)'s on C3H19AlN2O3Si2, which is cut from each structure around the reacting atoms, with H on its 6 cut bonds. A gas is its own cluster. Those runs are PySCF's, all-electron and scalar-relativistic (X2C), with density fitting and no counterpoise correction. The functionals are in x2c-TZVPPall with added diffuse functions, and the VV10 and rVV10 terms are evaluated on densities that were converged without them. CCSD(T) is on restricted Hartree–Fock orbitals in x2c-TZVPPall, with a frozen core, and without the empty natural orbitals that MP2 and HSE06 hardly fill. MP2 adds those orbitals and the step to x2c-QZVPPall with diffuse functions, without extrapolating. Whatever the cluster leaves out, such as most of a molecule's binding by dispersion, stays the hybrid's. As a test of the cut, the change from r²SCAN+rVV10 to HSE06-D3(BJ) in the barrier differs by 0.02 eV between cluster and slab, or 2% of that value. In six other cases, ωB97M-V's values on a cluster lay a mean 0.07 eV (6%) from its values on the whole slab in our DFT code, mostly binding more, and 0.19 eV (25%) for one adsorption.", "zero_point_terms": "They are harmonic, from the vibrations of 20 atoms at and around the reacting bonds, with all the others held. Each is for r²SCAN+rVV10's own states, and needn't suit a method whose value is between others. DFT's are from central differences of 0.03 Å, which soften the turning of an X–H, so that a free H₂'s or HF's reads up to about 200i cm⁻¹. "}, "known_errors": ["This sort of step missed our check against measurements. Against 4 measured apparent activation energies, of silanes with silica's OH and of water with Al–CH₃, with zero-point terms added, r²SCAN+rVV10 was off by 0.27 eV on average (31% of their mean size), and too low in 2. On the same structures the error was 0.26 eV (30%) in HSE06-D3(BJ), 0.28 eV (33%) in rev-vdW-DF2, 0.48 eV (56%) in RPBE. Of 5 differences over 0.3 eV between those cases, r²SCAN+rVV10 had the right sign in 3, and was off by 0.45 eV (55%) on average. One reference was measured in supercritical CO₂, and one is our slope through two measured rates. No barrier of a metal precursor, or on a nitride, was checked. As a rough test of energies, one molecule's ligand exchanges in r²SCAN+rVV10 released this share of a whole cycle's measured heat, which includes the film's condensation: 72% for Al₂O₃. These checks, and any counts of repeated searches, are from calculations in our DFT code, another code. On our DFT code's structures for 81 cases, VASP's barriers and energies differed from that code's by a mean 0.016 eV in r²SCAN+rVV10 (1.4% of their mean size), by 0.009 eV or less in HSE06-D3(BJ) and RPBE (under 1%), and by 0.031 eV in rev-vdW-DF2 (3%). In the 38 quickest of 64 cases that were repeated whole, r²SCAN+rVV10's values differed by a median 0.013 eV (1%). But three of those searches ended with another path or site, and had values up to fourfold, or 1.5 eV, apart.", "In 97 random steps of this kind, searched with one potential, a second search with twice the tries found a path more than 0.1 eV lower, or one with no barrier, in 16, where barriers averaged 0.9 eV. Three slower ones hadn't ended, and neither search can find a mechanism that wasn't among its routes.", "In our DFT code, a finer k-mesh moved barriers and reaction energies by under 0.01 eV on average (under 1%), and by 0.17 eV at most.", "Energies are electronic ones, extrapolated to no smearing, with no zero-point, thermal or entropy terms and no spin–orbit coupling. They hold for this slab and coverage, and the slab's size wasn't varied for this case."], "doubts": ["Some of these results are doubtful; see the notes after them."], "reacting_bonds": {"site_and_mechanism": "at an NH₂ bonded to one Si, with that group's own hydrogen", "bonds_to_form": ["H137–O162", "Al160–N134"], "bonds_to_break": ["N134–H137"], "bonds_free_to_break_or_stay": ["Al160–O162"]}, "outcome": "One saddle was found on the path. The path's largest rise is from the adsorbed complex to the products apart.", "values": [{"quantity": "barrier", "definition": "The energy of the saddle less that of the adsorbed complex. The path itself starts 0.15 eV above the latter, and no barrier between those two was calculated.", "eV": {"r²SCAN+rVV10": 1.14, "CCSD(T) on a cluster": 1.25, "HSE06-D3(BJ)": 1.15, "rev-vdW-DF2": 1.08, "RPBE": 1.11, "ωB97M-V on a cluster": 1.24}, "agreement": "The slab's 3 methods with dispersion span 0.07 eV, or 6% of r²SCAN+rVV10's value.", "zero_point_term_to_add_eV": {"r²SCAN+rVV10": -0.09}}, {"quantity": "saddle's energy from the gas", "definition": "The energy of the saddle less that of the reactants apart. It's negative where the saddle lies below the gas's level.", "eV": {"r²SCAN+rVV10": -1.0, "CCSD(T) on a cluster": -0.88, "HSE06-D3(BJ)": -1.0, "rev-vdW-DF2": -0.85, "RPBE": 0.23, "ωB97M-V on a cluster": -0.88}, "agreement": "The slab's 3 methods with dispersion agree on the sign, and span 0.15 eV, or 15% of r²SCAN+rVV10's value. RPBE, without dispersion, has the opposite sign to r²SCAN+rVV10.", "zero_point_term_to_add_eV": {"r²SCAN+rVV10": -0.07}}, {"quantity": "reverse barrier", "definition": "The energy of the saddle less that of the path's end.", "eV": {"r²SCAN+rVV10": 0.56, "CCSD(T) on a cluster": 0.67, "HSE06-D3(BJ)": 0.55, "rev-vdW-DF2": 0.51, "RPBE": 0.34, "ωB97M-V on a cluster": 0.66}, "agreement": "The slab's 3 methods with dispersion span 0.05 eV, or 9% of r²SCAN+rVV10's value.", "zero_point_term_to_add_eV": {"r²SCAN+rVV10": -0.09}}, {"quantity": "largest rise", "definition": "Each method's own largest rise from one state to a later one, between the reactants and the products, among the states that it calculated. In r²SCAN+rVV10 it's from the adsorbed complex to the products apart.", "eV": {"r²SCAN+rVV10": 2.1, "CCSD(T) on a cluster": 1.99, "HSE06-D3(BJ)": 1.98, "rev-vdW-DF2": 1.9, "RPBE": 1.26, "ωB97M-V on a cluster": 1.99}, "agreement": "The slab's 3 methods with dispersion span 0.20 eV, or 10% of r²SCAN+rVV10's value.", "zero_point_term_to_add_eV": {"r²SCAN+rVV10": -0.05}}, {"quantity": "adsorption energy", "definition": "The energy of the adsorbed complex less that of the reactants apart. It's negative where the gas binds, before it reacts. Only places near the reacting sites were searched.", "eV": {"r²SCAN+rVV10": -2.14, "CCSD(T) on a cluster": -2.12, "HSE06-D3(BJ)": -2.15, "rev-vdW-DF2": -1.92, "RPBE": -0.88, "ωB97M-V on a cluster": -2.12}, "agreement": "The slab's 3 methods with dispersion agree on the sign, and span 0.23 eV, or 11% of r²SCAN+rVV10's value. RPBE, without dispersion, has the same sign as r²SCAN+rVV10.", "zero_point_term_to_add_eV": {"r²SCAN+rVV10": 0.02}}, {"quantity": "reaction energy", "definition": "The energy of the products apart less that of the reactants apart. It's negative where the step releases energy. The surface after was relaxed from this path's end, and may not be in its lowest form.", "eV": {"r²SCAN+rVV10": -0.04, "CCSD(T) on a cluster": -0.13, "HSE06-D3(BJ)": -0.17, "rev-vdW-DF2": -0.02, "RPBE": 0.38, "ωB97M-V on a cluster": -0.13}, "agreement": "The slab's 3 methods with dispersion agree on the sign, and span 0.15 eV. RPBE, without dispersion, has the opposite sign to r²SCAN+rVV10.", "zero_point_term_to_add_eV": {"r²SCAN+rVV10": -0.03}}, {"quantity": "reaction energy to the lowest product found", "definition": "The same equation's energy, to the lowest product of a separate search over sites and conformers, which a learned potential proposed and DFT relaxed. No path to that product was calculated. This case's series take this value. Its route or site, before it relaxed: at an NH bonded to two Si, with the proton of a neighbour, an NH₂ bonded to one Si. In it N97 is bonded to Si70, Si86 and Al160; H130 is bonded to N152; N152 is bonded to H130, H158, Si92 and Al160; Al160 is bonded to O162, O172, N97, N152 and N144.", "eV": {"r²SCAN+rVV10": -1.32, "HSE06-D3(BJ)": -1.39, "rev-vdW-DF2": -1.14, "RPBE": -0.05}, "agreement": "The slab's 3 methods with dispersion agree on the sign, and span 0.25 eV, or 19% of r²SCAN+rVV10's value. RPBE, without dispersion, has the same sign as r²SCAN+rVV10."}, {"quantity": "reaction energy before anything leaves", "definition": "The energy of the path's end less that of the reactants apart.", "eV": {"r²SCAN+rVV10": -1.57, "CCSD(T) on a cluster": -1.55, "HSE06-D3(BJ)": -1.55, "rev-vdW-DF2": -1.36, "RPBE": -0.11, "ωB97M-V on a cluster": -1.55}, "agreement": "The slab's 3 methods with dispersion agree on the sign, and span 0.21 eV, or 13% of r²SCAN+rVV10's value. RPBE, without dispersion, has the same sign as r²SCAN+rVV10.", "zero_point_term_to_add_eV": {"r²SCAN+rVV10": 0.02}}, {"quantity": "desorption energy of what leaves", "definition": "The energy of the products apart less that of the path's end. It includes the surface's relaxation afterwards, and no barrier to it was searched for.", "eV": {"r²SCAN+rVV10": 1.53, "CCSD(T) on a cluster": 1.42, "HSE06-D3(BJ)": 1.38, "rev-vdW-DF2": 1.34, "RPBE": 0.49, "ωB97M-V on a cluster": 1.42}, "agreement": "The slab's 3 methods with dispersion agree on the sign, and span 0.19 eV, or 12% of r²SCAN+rVV10's value. RPBE, without dispersion, has the same sign as r²SCAN+rVV10.", "zero_point_term_to_add_eV": {"r²SCAN+rVV10": -0.04}}], "rate_constants": {"about": "log₁₀ of rates in s⁻¹ over one saddle at one site, by harmonic transition-state theory. Each takes its method's energies, and r²SCAN+rVV10's quantum vibrations of the atoms that the zero-point terms cover, with those under 50 cm⁻¹ raised to that. The spread is that of the methods with dispersion. It isn't the whole error, since tunnelling, other paths, anharmonic motion and the other atoms' entropy are left out. None is given where a barrier is too low for the theory, or from a molecule that the method binds by under 3kT. They haven't been checked against measurements, and aren't rates of growth or etching.", "tables": [{"of": "From the adsorbed complex over the saddle. The molecule can desorb instead, so this doesn't rank gases by how readily they react. The products lie above this saddle, so the whole step can be far slower.", "rates": [{"celsius": 100, "log10_per_second": {"r²SCAN+rVV10": -0.8, "CCSD(T) on a cluster": -2.2, "HSE06-D3(BJ)": -1.0, "rev-vdW-DF2": 0.1, "RPBE": -0.3, "ωB97M-V on a cluster": -2.1}, "spread_in_decades": 2.3}, {"celsius": 200, "log10_per_second": {"r²SCAN+rVV10": 2.3, "CCSD(T) on a cluster": 1.1, "HSE06-D3(BJ)": 2.1, "rev-vdW-DF2": 3.0, "RPBE": 2.6, "ωB97M-V on a cluster": 1.2}, "spread_in_decades": 1.9}, {"celsius": 300, "log10_per_second": {"r²SCAN+rVV10": 4.3, "CCSD(T) on a cluster": 3.3, "HSE06-D3(BJ)": 4.1, "rev-vdW-DF2": 4.8, "RPBE": 4.5, "ωB97M-V on a cluster": 3.4}, "spread_in_decades": 1.5}, {"celsius": 400, "log10_per_second": {"r²SCAN+rVV10": 5.7, "CCSD(T) on a cluster": 4.9, "HSE06-D3(BJ)": 5.5, "rev-vdW-DF2": 6.1, "RPBE": 5.9, "ωB97M-V on a cluster": 4.9}, "spread_in_decades": 1.2}]}, {"of": "Backwards from the path's end over the saddle. The molecule can desorb instead, so this doesn't rank gases by how readily they react.", "rates": [{"celsius": 100, "log10_per_second": {"r²SCAN+rVV10": 7.1, "CCSD(T) on a cluster": 5.6, "HSE06-D3(BJ)": 7.2, "rev-vdW-DF2": 7.8, "RPBE": 10.1, "ωB97M-V on a cluster": 5.8}, "spread_in_decades": 2.2}, {"celsius": 200, "log10_per_second": {"r²SCAN+rVV10": 8.6, "CCSD(T) on a cluster": 7.4, "HSE06-D3(BJ)": 8.7, "rev-vdW-DF2": 9.2, "RPBE": 11.0, "ωB97M-V on a cluster": 7.5}, "spread_in_decades": 1.8}, {"celsius": 300, "log10_per_second": {"r²SCAN+rVV10": 9.6, "CCSD(T) on a cluster": 8.6, "HSE06-D3(BJ)": 9.6, "rev-vdW-DF2": 10.0, "RPBE": 11.5, "ωB97M-V on a cluster": 8.7}, "spread_in_decades": 1.4}, {"celsius": 400, "log10_per_second": {"r²SCAN+rVV10": 10.3, "CCSD(T) on a cluster": 9.4, "HSE06-D3(BJ)": 10.3, "rev-vdW-DF2": 10.6, "RPBE": 11.9, "ωB97M-V on a cluster": 9.5}, "spread_in_decades": 1.2}]}]}, "notes": ["DFT's first path began with a bond already parted or formed, and the way there raised its top to -0.69 eV from the reactants apart in r²SCAN+rVV10. It then tried the proposed paths that start whole and whose saddles lay below that. This record gives the second path. The first's last energy is -0.84 eV.", "HSE06-D3(BJ)'s exact exchange is on VASP's coarser grid (PRECFOCK = Fast). "], "states": {"about": "All of these are r²SCAN+rVV10's, unless a key names another method. An atom's number is its place in the cell, and a bonded neighbour is any atom within about 1.3 times the sum of the covalent radii, which at a saddle can be a mere contact. Energies count from the surface before the step, with any arriving gas far away. An imaginary wavenumber is from DFT's curvature along a direction that the optimiser's model gave, so its size is roughly a lower limit. Stiff vibrations are the harmonic ones above 1300 cm⁻¹, of the atoms around the reacting bonds alone. A slab's gap and edges are those of the whole thin slab at its k-points, surface states and underside included, so they aren't the material's own. Where a molecule has no bound empty level, its LUMO is a state of its box. The dipole is the whole cell's, and is positive where its positive end is on top. Bader's charges are from VASP's smooth valence density, in basins that critic2 found, and in tests lay up to 0.23 e from those of our DFT code (about 6% of Si's, and 10% of H's). ", "in_order": [{"state": "the surface before the step", "is": "a minimum", "lengths_Å": {"N134–H137": 1.01}, "stiff_vibrations_per_cm": [1526, 3502, 3603], "bonded_neighbours_Å": {"N134": "H140 1.01, H137 1.01, Si86 1.73", "H137": "N134 1.01"}, "bader_charges_e": {"N134": -1.67, "H137": 0.43}, "gap_eV": {"r²SCAN+rVV10": 3.7, "HSE06-D3(BJ)": 4.14}, "band_edges_from_the_vacuum_eV": {"r²SCAN+rVV10": {"highest_filled": -4.24, "lowest_empty": -0.54}, "HSE06-D3(BJ)": {"highest_filled": -4.86, "lowest_empty": -0.72}}, "dipole_e_Å": 0.75}, {"state": "the arriving gas", "is": "a molecule of AlC₃H₉O₃", "lengths_Å": {"Al160–O162": 1.68}, "bonded_neighbours_Å": {"Al160": "O167 1.68, O172 1.68, O162 1.68", "O162": "C161 1.41, Al160 1.68"}, "bader_charges_e": {"Al160": 2.44, "O162": -1.39}, "homo_lumo_gap_eV": {"r²SCAN+rVV10": 5.82, "HSE06-D3(BJ)": 6.63}}, {"state": "the adsorbed complex", "is": "a minimum off the path, the lowest that was found with the gas whole, which may lie at another site", "energy_eV": -2.14, "lengths_Å": {"Al160–O162": 1.73, "Al160–N151": 1.95, "Al160–Si91": 3.26}, "bonded_neighbours_Å": {"Si91": "N104 1.69, N94 1.70, N76 1.72, N151 1.80", "N151": "H157 1.02, H154 1.03, Si91 1.80, Al160 1.95", "Al160": "O167 1.72, O162 1.73, O172 1.74, N151 1.95", "O162": "C161 1.41, Al160 1.73"}, "bader_charges_e": {"Si91": 3.1, "N151": -1.76, "Al160": 2.46, "O162": -1.38, "sum over the atoms from the gas": -0.04}, "gap_eV": {"r²SCAN+rVV10": 3.97, "HSE06-D3(BJ)": 4.53}, "dipole_e_Å": 0.15, "other_bonds_since_the_reactants": "N151–Al160 formed"}, {"state": "the path's start", "is": "a minimum", "energy_eV": -1.99, "lengths_Å": {"H137–O162": 2.44, "Al160–N134": 1.95, "N134–H137": 1.02, "Al160–O162": 1.74}}, {"state": "the saddle", "is": "a saddle", "energy_eV": -1.0, "lengths_Å": {"H137–O162": 1.13, "Al160–N134": 1.87, "N134–H137": 1.47, "Al160–O162": 1.89}, "angles_deg": {"N134–H137–O162": 136, "Al160–O162–H137": 74, "H137–N134–Al160": 69, "O162–Al160–N134": 80}, "imaginary_wavenumber_per_cm": 755, "bonded_neighbours_Å": {"N134": "H140 1.02, Si86 1.74, Al160 1.87", "H137": "O162 1.13, Al160 1.92", "Al160": "O172 1.71, O167 1.71, O162 1.89, N134 1.87, H137 1.92", "O162": "H137 1.13, C161 1.43, Al160 1.89"}, "bader_charges_e": {"N134": -1.92, "H137": 0.58, "Al160": 2.46, "O162": -1.31}, "gap_eV": {"r²SCAN+rVV10": 3.73, "HSE06-D3(BJ)": 4.2}, "dipole_e_Å": 0.56}, {"state": "the path's end", "is": "a minimum", "energy_eV": -1.57, "lengths_Å": {"H137–O162": 1.05, "Al160–N134": 1.8, "N134–H137": 3.5, "Al160–O162": 1.91}, "bonded_neighbours_Å": {"N134": "H140 1.02, Si86 1.70, Al160 1.80", "H137": "O162 1.05", "Al160": "O172 1.72, O167 1.73, O162 1.91, N134 1.80", "O162": "H137 1.05, C161 1.44, Al160 1.91"}, "bader_charges_e": {"N134": -2.0, "H137": 0.64, "Al160": 2.46, "O162": -1.32}, "gap_eV": {"r²SCAN+rVV10": 3.81, "HSE06-D3(BJ)": 4.31}, "dipole_e_Å": 0.36}, {"state": "the surface after the step", "is": "a minimum", "lengths_Å": {"Al160–N134": 1.76}, "bonded_neighbours_Å": {"N134": "H140 1.02, Si86 1.72, Al160 1.76", "Al160": "O172 1.69, O167 1.70, N134 1.76"}, "bader_charges_e": {"N134": -2.03, "Al160": 2.41}, "gap_eV": {"r²SCAN+rVV10": 3.51, "HSE06-D3(BJ)": 4.09}, "band_edges_from_the_vacuum_eV": {"r²SCAN+rVV10": {"highest_filled": -4.39, "lowest_empty": -0.89}, "HSE06-D3(BJ)": {"highest_filled": -4.99, "lowest_empty": -0.91}}, "dipole_e_Å": 0.63}, {"state": "the leaving gas", "is": "a molecule of CH₄O", "lengths_Å": {"H137–O162": 0.96}, "stiff_vibrations_per_cm": [1365, 1462, 1486, 1499, 2980, 3034, 3112, 3797], "bonded_neighbours_Å": {"H137": "O162 0.96", "O162": "H137 0.96, C161 1.42"}, "bader_charges_e": {"H137": 0.59, "O162": -1.15}, "homo_lumo_gap_eV": {"r²SCAN+rVV10": 6.41, "HSE06-D3(BJ)": 7.09}}]}, "structures": {"about": "Positions in Å of the reacting groups and the atoms that hold them, with the vacuum along +z. The slab is periodic in its plane, so two bonded atoms may be printed a cell apart. The minima and saddles are r²SCAN+rVV10's.", "the path's start": "Si86 1.54 9.85 12.95; N134 2.02 8.92 14.41; H137 2.93 8.51 14.21; H140 1.41 8.10 14.45; Al160 2.41 9.59 16.21; C161 4.93 8.73 17.10; O162 4.14 9.39 16.14; H163 5.27 7.75 16.73; H164 5.83 9.32 17.34; H165 4.39 8.56 18.04; C166 2.05 12.00 17.53; O167 1.90 11.23 16.36; H168 3.08 11.98 17.91; H169 1.39 11.64 18.33; H170 1.79 13.04 17.32; C171 1.79 7.13 17.36; O172 1.62 8.52 17.30; H173 2.25 6.84 18.32; H174 2.45 6.74 16.56; H175 0.83 6.61 17.28", "the saddle": "Si86 1.53 9.82 13.01; N134 1.92 8.96 14.47; H137 3.25 8.71 15.04; H140 1.52 8.02 14.40; Al160 2.04 9.63 16.21; C161 4.46 7.97 16.72; O162 3.80 8.99 15.98; H163 4.87 7.22 16.03; H164 5.28 8.42 17.29; H165 3.77 7.49 17.42; C166 1.81 11.96 17.73; O167 2.03 11.32 16.49; H168 2.76 12.30 18.16; H169 1.32 11.30 18.46; H170 1.17 12.84 17.58; C171 0.81 7.39 17.33; O172 1.26 8.71 17.43; H173 0.75 6.94 18.33; H174 1.48 6.76 16.72; H175 -0.18 7.33 16.87", "the path's end": "Si86 1.55 9.80 13.06; N134 2.04 8.93 14.44; H137 5.45 8.48 15.08; H140 1.72 7.97 14.31; Al160 3.00 9.00 15.97; C161 5.22 7.22 16.63; O162 4.65 8.10 15.64; H163 6.04 6.67 16.17; H164 5.59 7.80 17.49; H165 4.45 6.54 16.97; C166 4.44 10.81 17.48; O167 3.50 10.58 16.46; H168 5.45 10.46 17.20; H169 4.16 10.30 18.42; H170 4.52 11.88 17.68; C171 1.46 7.01 17.26; O172 2.43 8.01 17.26; H173 1.01 6.91 18.25; H174 1.90 6.02 17.01; H175 0.65 7.20 16.54"}, "notes_on_the_results": {"doubts": ["This path's product lies 1.3 eV above the lowest that was found in r²SCAN+rVV10, so the rise to it is this path's alone, and the step's may be far lower."]}, "run_times": ["search for the step's paths with the learned potential PET-MAD and D3(BJ) (175 atoms): 8,730 s on 16 vCPUs (AMD EPYC).", "first guesses at the step's saddles with the learned potential PET-MAD and D3(BJ) (175 atoms): 704 s on 16 vCPUs (AMD EPYC).", "searches for saddles and their ends with a learned potential, and not DFT, 3 runs (175 atoms): 39 to 432 s each on one shared H100.", "relaxations with a learned potential, and not DFT, 2 runs (169 to 175 atoms): 57 to 73 s each on one shared H100.", "checks of the proposed structures with the learned potential PET-MAD and D3(BJ), 2 runs (175 atoms): 60 to 709 s each on 8 vCPUs (AMD EPYC).", "search for the lowest product with the learned potential PET-MAD and D3(BJ) (175 atoms): 1,116 s on 16 vCPUs (AMD EPYC).", "single points of a molecule or a capped cluster in HSE06-D3(BJ), ωB97M-V, r²SCAN+rVV10, in a triple-zeta basis, in PySCF, 4 runs (6 to 24 atoms): 23 to 294 s each on 8 vCPUs (AMD EPYC, Intel Xeon).", "CCSD(T) of a molecule or a capped cluster in a triple-zeta basis, with MP2 in a quadruple-zeta one, in PySCF, 2 runs (6 to 14 atoms): 29 to 114 s each on 8 vCPUs (AMD EPYC).", "CCSD(T) of a molecule or a capped cluster in a triple-zeta basis, with MP2 in a quadruple-zeta one, in PySCF, 2 runs (16 to 24 atoms): 159 to 800 s each on 16 vCPUs (AMD EPYC, Intel Xeon).", "single points of a molecule or a capped cluster in HSE06-D3(BJ), ωB97M-V, r²SCAN+rVV10, in a triple-zeta basis, in PySCF, 3 runs (30 atoms): 157 to 215 s each on 16 vCPUs (AMD EPYC, Intel Xeon).", "CCSD(T) of a molecule or a capped cluster in a triple-zeta basis, with MP2 in a quadruple-zeta one, in PySCF, in which at least one calculation stopped for want of memory, 3 runs (30 atoms): 78 to 107 s each on 16 vCPUs (AMD EPYC, Intel Xeon).", "CCSD(T) of a molecule or a capped cluster in a triple-zeta basis, with MP2 in a quadruple-zeta one, in PySCF, 3 runs (30 atoms): 1,415 to 2,536 s each on 32 vCPUs (AMD EPYC, Intel Xeon)."]}